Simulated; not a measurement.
{"title": "Infrared bands before and after a step. First ligand exchange, on AlN(10-10), with one NH₂ on each top Al and one H on each top N: HfCl₄ binds at N–H and loses Cl as HCl", "sort": "first ligand exchange", "process": "Steps of this sort occur in a precursor's half-cycle of atomic layer deposition. These molecules and this surface are one of many combinations that were calculated for comparison, and need not be a working process.", "equation": "N–H* + HfCl₄ → N–HfCl₃* + HCl", "notation": "A star marks what is bound to the surface.", "surface": "AlN(10-10), with one NH₂ on each top Al and one H on each top N", "molecules": ["HfCl₄, hafnium tetrachloride", "HCl, hydrogen chloride"], "series": [{"series": "on several surfaces: HfCl₄ binds at X–H and loses Cl as HCl", "what_changes": "the surface", "here": "AlN(10-10), with one NH₂ on each top Al and one H on each top N"}, {"series": "on AlN(10-10), with one NH₂ on each top Al and one H on each top N: MCl₄ binds at N–H and loses Cl as HCl", "what_changes": "the central atom M", "here": "Hf"}, {"series": "on AlN(10-10), with one NH₂ on each top Al and one H on each top N: HfL₄ binds at N–H and loses L as HL", "what_changes": "the ligand L", "here": "Cl"}], "method": {"structures": "The slab was cut from the bulk crystal, with 4 bilayers and the same ending on its back. That and the lowest 2 bilayers are held. The best arrangements from annealing with the learned potential PET-MAD-S were at most 0.01 eV lower in DFT. The cell has r²SCAN+rVV10's own lattice constants. A learned potential (or in a few steps a rule) proposed the step's product, and r²SCAN+rVV10 in our DFT code relaxed it and the surface before the step. Lower forms may exist. The periodic cell is 10.56 by 9.95 Å at 118°, with about 10 Å of vacuum along z. For this record each method relaxed all but the 72 held atoms again, in that same cell, by our quasi-Newton optimiser on VASP's forces, to 0.015 eV/Å unless a doubt says otherwise.", "dft": "Plane-wave PAW DFT in VASP 6.6.1, with a cutoff of 520 eV, the Γ point alone, Gaussian smearing of 0.01 eV, a dipole correction, and no spin unless a note says so. A value is r²SCAN+rVV10's unless it names another method.", "vibrations": "Each method's force constants are from central differences of its forces, at ±0.03 Å, or ±0.015 Å for an H on C, N, O, F or another H. Only the atoms whose positions are listed move: the added and the reacting groups, some other groups whose bond to H the step stretches, shortens or turns, and some of the atoms that hold them. The others are held in place, and atoms that a translation of the slab relates share their constants.", "bands": "A band gathers nearby modes with one assignment, and gives their summed intensity and their mean wavenumber, weighted by the intensities of r²SCAN+rVV10's modes. Another method's modes, and those with every moving H replaced by D, are matched by overlap, and left out where that is poor. Modes under 300 cm⁻¹ aren't given, nor the slab's own, nor most that are dark because like groups move out of phase. A band's coupling is the kinetic energy that the held neighbours would have as free masses, as a share of its own. It's stated from 4%, where the band is less sure, and the band is left out from 8%, or from 30% for a ligand's own motion. Some that are given still lie among the slab's own phonons, and would mix with them.", "assignments": "Our code makes the assignments, by each bond's share of the potential energy and the bends' kinetic energies. Shares are rough for bends, and for bonds in a ring or a bridge, so a name with a share under half is unsure too. “On” lists a group's bonded neighbours, and a dash says nothing of a bond's order. Symmetric and antisymmetric compare a bridge's bonds to like atoms, and otherwise the like bonds of the atom that is named first. A skeletal bend changes the directions of the named atom's bonds to heavy atoms. Its share is scaled down above 1100 cm⁻¹, where such motion is mostly recoil. A group is called hydrogen-bonded if its H points towards a C, N, O or F within 2.2 Å, and weakly so within 2.6 Å. Those limits are 2.3 and 2.9 Å for a heavier chalcogen or halogen, and 1.8 and 2.05 Å for a hydride. A force constant is the Cartesian one between the bond's two atoms, along the bond, and not a valence one.", "intensities": "An intensity is the usual double-harmonic one, per mole of cells, for only the named directions of the field. The normal one is from the slope of the whole cell's dipole, so it includes the slab's screening, and is that for a field in the vacuum. That slope is found from the forces in fields of ±0.1 V/Å in r²SCAN+rVV10, rev-vdW-DF2 and PBEsol, and otherwise from the displacements. The in-plane one sums both directions, from PBEsol's Born charges by perturbation theory, with no dipole correction. These are rough on so few k-points, and what their sum misses zero by is taken off the slab's own heavy atoms. ", "anharmonicity": "“With anharmonicity” is an estimate for stretches of H, which takes each bond as a Morse oscillator whose exponent is from DFT's forces at ±0.06 Å, with one exponent for all of a carbon's H. It's rough for hydrogen-bonded groups."}, "known_errors": ["Against 31 measured bands of groups on semiconductors, r²SCAN+rVV10's wavenumbers (with anharmonicity for stretches of H, and otherwise harmonic) are a median 0.6% off, or 12 cm⁻¹, with 12 too high. 30 are within 6%, and the worst is 7% off. Of 23 differences of 20 cm⁻¹ or more between like bands, 23 have the right sign, and their median error is 30%. That passed our marks, which were a median of 2.5%, nine in ten within 6%, four signs in five, and differences to 50%.", "Intensities weren't checked on surfaces. In 21 measured bands of 8 small gases, r²SCAN+rVV10's are a median 18% off, and lie between 0.7 and 1.6 times the measured ones, which are themselves unsure by 10 to 20%.", "The former's intensities of over 10 km/mol changed by a median of under 1% (at most 87%).", "The former's intensities of over 10 km/mol changed by a median 3% (at most 25%).", "Wavenumbers are unscaled, and are for this one structure at rest, with its periodic images moving in phase. Overtones, Fermi resonances, line widths, temperature, other conformers and sites, and coupling to groups that are held are all left out."], "doubts": ["Some of these results are doubtful; see the notes after them."], "before_the_step": {"moving_atoms": "Al₆N₈H₁₄", "modes_given": "42 of 84", "bands": [{"assignment": "antisymmetric N–H stretch of weakly hydrogen-bonded NH₂ on Al", "at": "N97 N100 N103 N106 N109 N112", "modes": 6, "harmonic_per_cm": {"r²SCAN+rVV10": 3554, "rev-vdW-DF2": 3443, "PBEsol": 3467, "HSE06-D3(BJ)": 3605}, "range_per_cm": [3554, 3558], "with_anharmonicity_per_cm": 3395, "harmonic_with_D_per_cm": 2612, "normal_intensity_km_per_mol": {"r²SCAN+rVV10": 1.8, "rev-vdW-DF2": 1.9, "PBEsol": 4.4, "HSE06-D3(BJ)": 4.1}, "bond_Å": {"r²SCAN+rVV10": 1.013, "rev-vdW-DF2": 1.023, "PBEsol": 1.024, "HSE06-D3(BJ)": 1.011}, "force_constant_eV_per_Å2": 41.3}, {"assignment": "symmetric N–H stretch of weakly hydrogen-bonded NH₂ on Al", "at": "N97 N100 N103 N106 N109 N112", "modes": 6, "harmonic_per_cm": {"r²SCAN+rVV10": 3444, "rev-vdW-DF2": 3328, "PBEsol": 3304, "HSE06-D3(BJ)": 3491}, "range_per_cm": [3444, 3458], "with_anharmonicity_per_cm": 3279, "harmonic_with_D_per_cm": 2496, "normal_intensity_km_per_mol": {"r²SCAN+rVV10": 1.6, "rev-vdW-DF2": 1.2, "PBEsol": 1.0, "HSE06-D3(BJ)": 4.0}, "bond_Å": {"r²SCAN+rVV10": 1.015, "rev-vdW-DF2": 1.025, "PBEsol": 1.029, "HSE06-D3(BJ)": 1.013}, "force_constant_eV_per_Å2": 40.4, "hydrogen_bond": "2.23 Å from H to N"}, {"assignment": "N–H stretch of weakly hydrogen-bonded NH on three Al", "at": "N91 N92", "modes": 2, "harmonic_per_cm": {"r²SCAN+rVV10": 3291, "rev-vdW-DF2": 3170, "PBEsol": 3138, "HSE06-D3(BJ)": 3355}, "with_anharmonicity_per_cm": 3116, "harmonic_with_D_per_cm": 2404, "bond_Å": {"r²SCAN+rVV10": 1.029, "rev-vdW-DF2": 1.04, "PBEsol": 1.044, "HSE06-D3(BJ)": 1.026}, "force_constant_eV_per_Å2": 36.0, "hydrogen_bond": "2.24 Å from H to N"}, {"assignment": "scissor of NH₂ on Al", "at": "N97 N100 N103 N106 N109 N112", "modes": 6, "harmonic_per_cm": {"r²SCAN+rVV10": 1558, "rev-vdW-DF2": 1518, "PBEsol": 1489, "HSE06-D3(BJ)": 1568}, "range_per_cm": [1558, 1591], "harmonic_with_D_per_cm": 1153}, {"assignment": "bend of NH on three Al", "at": "N91 N92", "modes": 4, "harmonic_per_cm": {"r²SCAN+rVV10": 962, "rev-vdW-DF2": 953, "PBEsol": 953, "HSE06-D3(BJ)": 976}, "range_per_cm": [942, 1007], "harmonic_with_D_per_cm": 764}, {"assignment": "Al–N stretch of NH₂ on Al", "at": "N97 N100 N103 N106 N109 N112", "share_percent": 79, "coupling_percent": 4, "modes": 1, "harmonic_per_cm": {"r²SCAN+rVV10": 764, "rev-vdW-DF2": 744, "HSE06-D3(BJ)": 767}, "harmonic_with_D_per_cm": 720, "bond_Å": {"r²SCAN+rVV10": 1.829, "rev-vdW-DF2": 1.844, "PBEsol": 1.843, "HSE06-D3(BJ)": 1.828}, "force_constant_eV_per_Å2": 15.4}, {"assignment": "rock of NH₂ on Al", "at": "N97 N100 N103 N106 N109 N112", "share_percent": 67, "modes": 6, "harmonic_per_cm": {"r²SCAN+rVV10": 730, "rev-vdW-DF2": 728, "PBEsol": 730, "HSE06-D3(BJ)": 742}, "range_per_cm": [730, 756], "harmonic_with_D_per_cm": 542}, {"assignment": "Al–N stretch of NH₂ on Al", "at": "N97 N100 N103 N106 N109 N112", "mixed_with": "motion of the slab's own bonds (10%)", "modes": 5, "harmonic_per_cm": {"r²SCAN+rVV10": 714, "rev-vdW-DF2": 691, "PBEsol": 692, "HSE06-D3(BJ)": 717}, "range_per_cm": [706, 723], "harmonic_with_D_per_cm": 684, "normal_intensity_km_per_mol": {"r²SCAN+rVV10": 0.0, "rev-vdW-DF2": 0.0, "PBEsol": 0.0, "HSE06-D3(BJ)": 0.0}, "bond_Å": {"r²SCAN+rVV10": 1.829, "rev-vdW-DF2": 1.844, "PBEsol": 1.843, "HSE06-D3(BJ)": 1.828}, "force_constant_eV_per_Å2": 15.4}, {"assignment": "torsion of NH₂ on Al", "at": "N97 N100 N103 N106 N109 N112", "share_percent": 35, "mixed_with": "wag of NH₂ on Al (28%); rock of NH₂ on Al (18%)", "coupling_percent": 5, "modes": 1, "harmonic_per_cm": {"r²SCAN+rVV10": 621, "rev-vdW-DF2": 620, "PBEsol": 620, "HSE06-D3(BJ)": 628}, "harmonic_with_D_per_cm": 477}, {"assignment": "wag of NH₂ on Al", "at": "N97 N100 N103 N106 N109 N112", "share_percent": 65, "mixed_with": "torsion of NH₂ on Al (11%)", "modes": 5, "harmonic_per_cm": {"r²SCAN+rVV10": 604, "rev-vdW-DF2": 605, "PBEsol": 604, "HSE06-D3(BJ)": 609}, "range_per_cm": [603, 639], "harmonic_with_D_per_cm": 440, "normal_intensity_km_per_mol": {"r²SCAN+rVV10": 0.2, "rev-vdW-DF2": 1.0, "PBEsol": 0.8, "HSE06-D3(BJ)": 0.2}}], "strongest_left_out_for_their_coupling": ["antisymmetric Al–N stretch of NH on three Al", "wag of NH₂ on Al", "symmetric Al–N stretch of NH on three Al", "skeletal bend at Al on four N", "torsion of NH₂ on Al"], "agreement": "rev-vdW-DF2's wavenumbers lie a mean 2.0% below r²SCAN+rVV10's, and it agrees on the order of 11 of 11 pairs of bands 20 to 200 cm⁻¹ apart. PBEsol's wavenumbers lie a mean 2.2% below r²SCAN+rVV10's, and it agrees on the order of 6 of 6 pairs of bands 20 to 200 cm⁻¹ apart. HSE06-D3(BJ)'s wavenumbers lie a mean 1.1% above r²SCAN+rVV10's, and it agrees on the order of 11 of 11 pairs of bands 20 to 200 cm⁻¹ apart."}, "after_the_step": {"moving_atoms": "Al₆HfN₈H₁₃Cl₃", "modes_given": "41 of 93", "bands": [{"assignment": "less bonded N–H stretch of hydrogen-bonded NH₂ on Al", "at": "N112", "modes": 1, "harmonic_per_cm": {"r²SCAN+rVV10": 3571, "rev-vdW-DF2": 3463, "PBEsol": 3479, "HSE06-D3(BJ)": 3621}, "with_anharmonicity_per_cm": 3413, "harmonic_with_D_per_cm": 2616, "normal_intensity_km_per_mol": {"r²SCAN+rVV10": 0.1, "rev-vdW-DF2": 0.1, "PBEsol": 0.3, "HSE06-D3(BJ)": 0.3}, "bond_Å": {"r²SCAN+rVV10": 1.01, "rev-vdW-DF2": 1.02, "PBEsol": 1.021, "HSE06-D3(BJ)": 1.008}, "force_constant_eV_per_Å2": 42.1, "hydrogen_bond": "2.60 Å from H to N"}, {"assignment": "antisymmetric N–H stretch of weakly hydrogen-bonded NH₂ on Al", "at": "N100 N106 N109", "modes": 3, "harmonic_per_cm": {"r²SCAN+rVV10": 3551, "rev-vdW-DF2": 3442, "PBEsol": 3451, "HSE06-D3(BJ)": 3604}, "range_per_cm": [3547, 3553], "with_anharmonicity_per_cm": 3391, "harmonic_with_D_per_cm": 2612, "normal_intensity_km_per_mol": {"r²SCAN+rVV10": 1.0, "rev-vdW-DF2": 1.0, "PBEsol": 2.1, "HSE06-D3(BJ)": 1.2}, "bond_Å": {"r²SCAN+rVV10": 1.014, "rev-vdW-DF2": 1.023, "PBEsol": 1.025, "HSE06-D3(BJ)": 1.011}, "force_constant_eV_per_Å2": 41.1, "hydrogen_bond": "2.61 Å from H to Cl or N"}, {"assignment": "antisymmetric N–H stretch of NH₂ on Al and Hf", "at": "N97", "modes": 1, "harmonic_per_cm": {"r²SCAN+rVV10": 3477, "rev-vdW-DF2": 3372, "PBEsol": 3390, "HSE06-D3(BJ)": 3535}, "with_anharmonicity_per_cm": 3317, "harmonic_with_D_per_cm": 2557, "normal_intensity_km_per_mol": {"r²SCAN+rVV10": 0.0, "rev-vdW-DF2": 0.0, "PBEsol": 0.2, "HSE06-D3(BJ)": 0.2}, "bond_Å": {"r²SCAN+rVV10": 1.02, "rev-vdW-DF2": 1.03, "PBEsol": 1.031, "HSE06-D3(BJ)": 1.017}, "force_constant_eV_per_Å2": 39.0}, {"assignment": "symmetric N–H stretch of weakly hydrogen-bonded NH₂ on Al", "at": "N100 N106 N109", "modes": 3, "harmonic_per_cm": {"r²SCAN+rVV10": 3472, "rev-vdW-DF2": 3367, "PBEsol": 3354, "HSE06-D3(BJ)": 3525}, "range_per_cm": [3468, 3480], "with_anharmonicity_per_cm": 3312, "harmonic_with_D_per_cm": 2515, "bond_Å": {"r²SCAN+rVV10": 1.015, "rev-vdW-DF2": 1.024, "PBEsol": 1.026, "HSE06-D3(BJ)": 1.012}, "force_constant_eV_per_Å2": 40.7, "hydrogen_bond": "2.52 Å from H to Cl or N"}, {"assignment": "symmetric N–H stretch of NH₂ on Al and Hf", "at": "N97", "modes": 1, "harmonic_per_cm": {"r²SCAN+rVV10": 3398, "rev-vdW-DF2": 3296, "PBEsol": 3308, "HSE06-D3(BJ)": 3455}, "with_anharmonicity_per_cm": 3238, "harmonic_with_D_per_cm": 2458, "bond_Å": {"r²SCAN+rVV10": 1.021, "rev-vdW-DF2": 1.03, "PBEsol": 1.031, "HSE06-D3(BJ)": 1.018}, "force_constant_eV_per_Å2": 38.9}, {"assignment": "N–H stretch of hydrogen-bonded NH₂ on Al", "at": "N112", "modes": 1, "harmonic_per_cm": {"r²SCAN+rVV10": 3356, "rev-vdW-DF2": 3240, "PBEsol": 3176, "HSE06-D3(BJ)": 3409}, "with_anharmonicity_per_cm": 3178, "harmonic_with_D_per_cm": 2438, "normal_intensity_km_per_mol": {"r²SCAN+rVV10": 0.8, "rev-vdW-DF2": 1.2, "PBEsol": 0.7, "HSE06-D3(BJ)": 1.7}, "bond_Å": {"r²SCAN+rVV10": 1.023, "rev-vdW-DF2": 1.033, "PBEsol": 1.039, "HSE06-D3(BJ)": 1.02}, "force_constant_eV_per_Å2": 37.5, "hydrogen_bond": "2.13 Å from H to N"}, {"assignment": "N–H stretch of weakly hydrogen-bonded NH on three Al", "at": "N92", "modes": 1, "harmonic_per_cm": {"r²SCAN+rVV10": 3337, "rev-vdW-DF2": 3234, "PBEsol": 3206, "HSE06-D3(BJ)": 3393}, "with_anharmonicity_per_cm": 3167, "harmonic_with_D_per_cm": 2436, "bond_Å": {"r²SCAN+rVV10": 1.027, "rev-vdW-DF2": 1.037, "PBEsol": 1.04, "HSE06-D3(BJ)": 1.024}, "force_constant_eV_per_Å2": 37.0, "hydrogen_bond": "2.55 Å from H to Cl"}, {"assignment": "N–H stretch of hydrogen-bonded NH on Al and Hf", "at": "N103", "modes": 1, "harmonic_per_cm": {"r²SCAN+rVV10": 3203, "rev-vdW-DF2": 3059, "PBEsol": 2995, "HSE06-D3(BJ)": 3261}, "with_anharmonicity_per_cm": 3002, "harmonic_with_D_per_cm": 2341, "bond_Å": {"r²SCAN+rVV10": 1.033, "rev-vdW-DF2": 1.046, "PBEsol": 1.052, "HSE06-D3(BJ)": 1.03}, "force_constant_eV_per_Å2": 34.5, "hydrogen_bond": "2.04 Å from H to N"}, {"assignment": "N–H stretch of hydrogen-bonded NH on three Al", "at": "N91", "modes": 1, "harmonic_per_cm": {"r²SCAN+rVV10": 3132, "rev-vdW-DF2": 2993, "PBEsol": 2927, "HSE06-D3(BJ)": 3201}, "with_anharmonicity_per_cm": 2930, "harmonic_with_D_per_cm": 2289, "bond_Å": {"r²SCAN+rVV10": 1.039, "rev-vdW-DF2": 1.051, "PBEsol": 1.057, "HSE06-D3(BJ)": 1.035}, "force_constant_eV_per_Å2": 32.9, "hydrogen_bond": "2.09 Å from H to N"}, {"assignment": "scissor of NH₂ on Al", "at": "N100 N106 N109 N112", "modes": 4, "harmonic_per_cm": {"r²SCAN+rVV10": 1583, "rev-vdW-DF2": 1542, "PBEsol": 1515, "HSE06-D3(BJ)": 1592}, "range_per_cm": [1560, 1594], "harmonic_with_D_per_cm": 1168}, {"assignment": "scissor of NH₂ on Al and Hf", "at": "N97", "share_percent": 56, "mixed_with": "scissor of NH₂ on Al (42%)", "modes": 1, "harmonic_per_cm": {"r²SCAN+rVV10": 1545, "rev-vdW-DF2": 1504, "PBEsol": 1472, "HSE06-D3(BJ)": 1554}, "harmonic_with_D_per_cm": 1137}, {"assignment": "bend of NH on three Al", "at": "N91", "modes": 1, "harmonic_per_cm": {"r²SCAN+rVV10": 1103, "rev-vdW-DF2": 1073, "PBEsol": 1085, "HSE06-D3(BJ)": 1100}, "harmonic_with_D_per_cm": 825, "normal_intensity_km_per_mol": {"r²SCAN+rVV10": 0.3, "rev-vdW-DF2": 0.1, "PBEsol": 0.3, "HSE06-D3(BJ)": 0.2}}, {"assignment": "bend of NH on three Al", "at": "N91", "modes": 1, "harmonic_per_cm": {"r²SCAN+rVV10": 1034, "rev-vdW-DF2": 1001, "PBEsol": 998, "HSE06-D3(BJ)": 1020}, "harmonic_with_D_per_cm": 799}, {"assignment": "bend of NH on Al and Hf", "at": "N103", "share_percent": 75, "mixed_with": "Hf–N stretch of NH on Al and Hf (18%)", "modes": 1, "harmonic_per_cm": {"r²SCAN+rVV10": 978, "rev-vdW-DF2": 975, "PBEsol": 971, "HSE06-D3(BJ)": 996}}, {"assignment": "bend of NH on three Al", "at": "N92", "modes": 1, "harmonic_per_cm": {"r²SCAN+rVV10": 962, "rev-vdW-DF2": 943, "PBEsol": 938, "HSE06-D3(BJ)": 975}}, {"assignment": "bend of NH on three Al", "at": "N92", "modes": 1, "harmonic_per_cm": {"r²SCAN+rVV10": 925, "rev-vdW-DF2": 908, "PBEsol": 907, "HSE06-D3(BJ)": 947}, "harmonic_with_D_per_cm": 744}, {"assignment": "wag of NH₂ on Al and Hf", "at": "N97", "share_percent": 47, "mixed_with": "twist of NH₂ on Al and Hf (29%)", "modes": 1, "harmonic_per_cm": {"r²SCAN+rVV10": 880, "rev-vdW-DF2": 866, "PBEsol": 854, "HSE06-D3(BJ)": 895}}, {"assignment": "twist of NH₂ on Al and Hf", "at": "N97", "share_percent": 35, "mixed_with": "bend of NH on three Al (20%); wag of NH₂ on Al and Hf (19%)", "modes": 1, "harmonic_per_cm": {"r²SCAN+rVV10": 860, "rev-vdW-DF2": 843, "PBEsol": 831, "HSE06-D3(BJ)": 873}}, {"assignment": "Al–N stretch of NH on Al and Hf", "at": "N103", "share_percent": 33, "mixed_with": "Hf–N stretch of NH on Al and Hf (26%); wag of NH₂ on Al and Hf (16%)", "modes": 1, "harmonic_per_cm": {"r²SCAN+rVV10": 841, "rev-vdW-DF2": 822, "HSE06-D3(BJ)": 848}, "bond_Å": {"r²SCAN+rVV10": 1.826, "rev-vdW-DF2": 1.839, "PBEsol": 1.842, "HSE06-D3(BJ)": 1.822}, "force_constant_eV_per_Å2": 13.8}, {"assignment": "rock of NH₂ on Al", "at": "N112", "share_percent": 40, "mixed_with": "wag of NH₂ on Al (27%)", "modes": 1, "harmonic_per_cm": {"r²SCAN+rVV10": 778, "rev-vdW-DF2": 783, "HSE06-D3(BJ)": 799}, "normal_intensity_km_per_mol": {"r²SCAN+rVV10": 0.5, "rev-vdW-DF2": 0.7, "HSE06-D3(BJ)": 0.2}}, {"assignment": "bend of NH on Al and Hf", "at": "N103", "share_percent": 46, "mixed_with": "Al–N stretch of NH₂ on Al (24%)", "modes": 1, "harmonic_per_cm": {"r²SCAN+rVV10": 754, "PBEsol": 806, "HSE06-D3(BJ)": 767}, "normal_intensity_km_per_mol": {"r²SCAN+rVV10": 0.1, "PBEsol": 0.0, "HSE06-D3(BJ)": 11}}, {"assignment": "Al–N stretch of NH₂ on Al", "at": "N100 N106 N109 N112", "share_percent": 63, "mixed_with": "motion of the slab's own bonds (14%); rock of NH₂ on Al (11%)", "modes": 5, "harmonic_per_cm": {"r²SCAN+rVV10": 749, "rev-vdW-DF2": 722, "PBEsol": 722, "HSE06-D3(BJ)": 754}, "range_per_cm": [720, 770], "by_field_per_cm": {"normal": 762, "in_plane": 744}, "harmonic_with_D_per_cm": 695, "bond_Å": {"r²SCAN+rVV10": 1.819, "rev-vdW-DF2": 1.833, "PBEsol": 1.832, "HSE06-D3(BJ)": 1.816}, "force_constant_eV_per_Å2": 16.3}, {"assignment": "antisymmetric Al–N stretch of NH on three Al", "at": "N91", "share_percent": 75, "coupling_percent": 5, "modes": 1, "harmonic_per_cm": {"r²SCAN+rVV10": 703, "rev-vdW-DF2": 691, "PBEsol": 687, "HSE06-D3(BJ)": 706}, "normal_intensity_km_per_mol": {"r²SCAN+rVV10": 0.0, "rev-vdW-DF2": 0.2, "PBEsol": 0.4, "HSE06-D3(BJ)": 0.2}, "bond_Å": {"r²SCAN+rVV10": 1.88, "rev-vdW-DF2": 1.885, "PBEsol": 1.883, "HSE06-D3(BJ)": 1.878}, "force_constant_eV_per_Å2": 9.8}, {"assignment": "rock of NH₂ on Al", "at": "N106 N109", "share_percent": 61, "coupling_percent": 5, "modes": 2, "harmonic_per_cm": {"r²SCAN+rVV10": 682, "rev-vdW-DF2": 678, "PBEsol": 674, "HSE06-D3(BJ)": 697}, "range_per_cm": [681, 692], "normal_intensity_km_per_mol": {"r²SCAN+rVV10": 1.3, "rev-vdW-DF2": 0.5, "PBEsol": 0.4, "HSE06-D3(BJ)": 0.9}}, {"assignment": "wag of NH₂ on Al", "at": "N100 N109", "share_percent": 60, "mixed_with": "rock of NH₂ on Al (20%)", "modes": 1, "harmonic_per_cm": {"r²SCAN+rVV10": 665, "rev-vdW-DF2": 661, "PBEsol": 655, "HSE06-D3(BJ)": 671}, "normal_intensity_km_per_mol": {"r²SCAN+rVV10": 2.0, "rev-vdW-DF2": 1.6, "PBEsol": 2.4, "HSE06-D3(BJ)": 2.2}}, {"assignment": "Al–N stretch of NH₂ on Al and Hf", "at": "N97", "share_percent": 64, "mixed_with": "antisymmetric Al–N stretch of NH on three Al (16%)", "modes": 1, "harmonic_per_cm": {"r²SCAN+rVV10": 628, "rev-vdW-DF2": 607, "PBEsol": 605, "HSE06-D3(BJ)": 630}, "bond_Å": {"r²SCAN+rVV10": 1.901, "rev-vdW-DF2": 1.915, "PBEsol": 1.915, "HSE06-D3(BJ)": 1.898}, "force_constant_eV_per_Å2": 9.6}, {"assignment": "wag of NH₂ on Al", "at": "N100 N109 N112", "share_percent": 47, "coupling_percent": 5, "modes": 1, "harmonic_per_cm": {"r²SCAN+rVV10": 615, "rev-vdW-DF2": 611, "PBEsol": 615, "HSE06-D3(BJ)": 622}}, {"assignment": "rock of NH₂ on Al and Hf", "at": "N97", "share_percent": 45, "coupling_percent": 5, "modes": 1, "harmonic_per_cm": {"r²SCAN+rVV10": 588, "rev-vdW-DF2": 577, "PBEsol": 566, "HSE06-D3(BJ)": 591}, "normal_intensity_km_per_mol": {"r²SCAN+rVV10": 0.2, "rev-vdW-DF2": 0.0, "PBEsol": 1.0, "HSE06-D3(BJ)": 0.3}}, {"assignment": "Hf–Cl stretch of Cl on Hf", "at": "Cl146", "coupling_percent": 8, "modes": 1, "harmonic_per_cm": {"r²SCAN+rVV10": 361, "rev-vdW-DF2": 351, "PBEsol": 360, "HSE06-D3(BJ)": 359}, "harmonic_with_D_per_cm": 360, "bond_Å": {"r²SCAN+rVV10": 2.356, "rev-vdW-DF2": 2.362, "PBEsol": 2.347, "HSE06-D3(BJ)": 2.352}, "force_constant_eV_per_Å2": 12.3}], "strongest_left_out_for_their_coupling": ["antisymmetric Al–N stretch of NH on three Al", "antisymmetric Hf–Cl stretch of Cl on Hf", "torsion of NH₂ on Al", "Al–N stretch of NH on Al and Hf", "wag of NH₂ on Al", "symmetric Al–N stretch of NH on three Al"], "agreement": "rev-vdW-DF2's wavenumbers lie a mean 2.4% below r²SCAN+rVV10's, and it agrees on the order of 88 of 88 pairs of bands 20 to 200 cm⁻¹ apart. PBEsol's wavenumbers lie a mean 2.6% below r²SCAN+rVV10's, and it agrees on the order of 75 of 75 pairs of bands 20 to 200 cm⁻¹ apart. HSE06-D3(BJ)'s wavenumbers lie a mean 1.2% above r²SCAN+rVV10's, and it agrees on the order of 99 of 99 pairs of bands 20 to 200 cm⁻¹ apart."}, "difference_spectrum": {"about": "r²SCAN+rVV10's harmonic spectrum of the moving groups alone, after the step less before, for a field along the normal, with Gaussian lines 20 cm⁻¹ wide at half height. These are its largest peaks above 1150 cm⁻¹ that come from the bands given, each as the km/mol of one line of the same height. A band that only shifts makes a loss beside a gain, though one of the two can be too low or too weak to be listed. Gases aren't included. Nor are any groups that were held, whose intensities can change by as much or more, as an adsorbate screens or turns them.", "peaks": [{"per_cm": 3556, "loss": 1.0, "mostly": "antisymmetric N–H stretch of weakly hydrogen-bonded NH₂ on Al"}, {"per_cm": 3477, "mostly": "symmetric N–H stretch of weakly hydrogen-bonded NH₂ on Al"}, {"per_cm": 3443, "loss": 1.5, "mostly": "symmetric N–H stretch of weakly hydrogen-bonded NH₂ on Al"}, {"per_cm": 3398, "mostly": "symmetric N–H stretch of NH₂ on Al and Hf"}, {"per_cm": 3337, "mostly": "N–H stretch of weakly hydrogen-bonded NH on three Al"}, {"per_cm": 3291, "mostly": "N–H stretch of weakly hydrogen-bonded NH on three Al"}, {"per_cm": 3203, "mostly": "N–H stretch of hydrogen-bonded NH on Al and Hf"}, {"per_cm": 3132, "mostly": "N–H stretch of hydrogen-bonded NH on three Al"}, {"per_cm": 1592, "mostly": "scissor of NH₂ on Al"}, {"per_cm": 1557, "mostly": "scissor of NH₂ on Al"}], "held_groups": "By PBEsol's forces in fields of ±0.1 V/Å, and with each bond as a local mode, the held bonds' stretches' summed normal intensity goes from 92 to 88 km/mol for 4 N–H."}, "notes_on_the_results": {"doubts": ["r²SCAN+rVV10's force constants after the step are noisy, as two that should be equal differ by 1.2 eV/Å²."]}, "run_times": ["r²SCAN+rVV10 relaxation in VASP, after a rough warm-up in PBEsol, 2 runs (144 to 147 atoms): 858 to 1,260 s each on 32 vCPUs (AMD EPYC, Intel Xeon).", "r²SCAN+rVV10 force constants and dipole derivatives by finite differences in VASP, after a rough warm-up in PBEsol, 15 runs (144 to 147 atoms): 1,286 to 7,848 s each on 32 vCPUs (AMD EPYC).", "r²SCAN+rVV10 forces in two fields along the normal in VASP, after a rough warm-up in PBEsol, 2 runs (144 to 147 atoms): 527 to 643 s each on 32 vCPUs (AMD EPYC, Intel Xeon).", "rev-vdW-DF2 relaxation in VASP, after a rough warm-up in PBEsol, 2 runs (144 to 147 atoms): 1,124 to 1,321 s each on 16 vCPUs (AMD EPYC).", "rev-vdW-DF2 force constants and dipole derivatives by finite differences in VASP, after a rough warm-up in PBEsol, 13 runs (144 to 147 atoms): 1,103 to 8,353 s each on 16 vCPUs (AMD EPYC, Intel Xeon).", "rev-vdW-DF2 forces in two fields along the normal in VASP, after a rough warm-up in PBEsol, 2 runs (144 to 147 atoms): 452 to 577 s each on 16 vCPUs (AMD EPYC).", "PBEsol relaxation in VASP, after a rough warm-up in PBEsol, 2 runs (144 to 147 atoms): 470 to 888 s each on 16 vCPUs (AMD EPYC, Intel Xeon).", "PBEsol force constants and dipole derivatives by finite differences in VASP, after a rough warm-up in PBEsol, 13 runs (144 to 147 atoms): 500 to 4,288 s each on 16 vCPUs (AMD EPYC, Intel Xeon).", "PBEsol Born charges by perturbation theory in VASP, after a rough warm-up in PBEsol, 2 runs (144 to 147 atoms): 2,312 to 5,122 s each on 16 vCPUs (AMD EPYC).", "PBEsol forces in two fields along the normal in VASP, after a rough warm-up in PBEsol, 2 runs (144 to 147 atoms): 254 to 374 s each on 16 vCPUs (AMD EPYC).", "HSE06-D3(BJ) relaxation in VASP, after a rough warm-up in PBEsol, 2 runs (144 to 147 atoms): 4,024 to 9,978 s each on 32 vCPUs (AMD EPYC).", "HSE06-D3(BJ) force constants and dipole derivatives by finite differences in VASP, after a rough warm-up in PBEsol, 15 runs (144 to 147 atoms): 3,541 to 19,710 s each on 32 vCPUs (AMD EPYC, Intel Xeon)."]}